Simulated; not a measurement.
{"series": "Ions by the loss of NEtMe from TaClₙ(NEtMe), in the gas", "what_changes": "the number of Cl ligands, n", "about": "These values are gathered from the members' own records, and the series may have further members that aren't given here. A pair of members is compared in the methods that have both. The methods disagree on it if two put it in opposite orders, each by more than any stated margin, and it's otherwise too close to tell if one is within that margin. Signs are counted likewise. A percentage is null where the mean size is within the margin. Agreement between methods doesn't show that they're right.", "quantities": [{"quantity": "the threshold at 0 K of dissociative attachment, with the electron on what is lost, in eV", "methods_and_checks": ["A threshold is the least energy that an electron has to bring for the parts at rest, with no barrier or resonance calculated, and a negative one means that the step gives out energy. Single points in PySCF, in a triple-zeta basis with diffuse functions (quadruple zeta for CCSD(T)), on ωB97X-D3(BJ) structures, with a shared spin–orbit shift and, unless the value is vertical, zero-point energy. A member may never have been made. Each ion has the lowest form that any start reached. Other isomers weren't searched for, and may lie lower. Thresholds of attachment aren't checked against measurements."], "members": [{"member": "e⁻ + Ta(NEtMe) → Ta + NEtMe⁻", "note": "In the reference determinant of B2GP-PLYP-D3(BJ), Ta(NEtMe) is a mixture of spins (⟨S²⟩ is 2.19, against 2.00 for a pure triplet), which makes B2GP-PLYP-D3(BJ) less sure. One determinant may give only part of the spin–orbit lowering of the free Ta, so thresholds that produce it may be too high.", "ωB97M-V": 2.8, "PBE0-D3(BJ)": 3.04, "r²SCAN-D4": 3.16, "B2GP-PLYP-D3(BJ)": 3.01, "CCSD(T)": 2.91}, {"member": "e⁻ + TaCl3(NEtMe) → TaCl3 + NEtMe⁻", "note": "The methods disagree on the spin of TaCl3: the triplet is lower in PBE0-D3(BJ), by up to 0.03 eV. The relaxed TaCl3 is taken as the singlet in every method. In ωB97M-V, TaCl3 is a mixture of spins (⟨S²⟩ is 0.43, against 0.00 for a pure singlet), and no energy is corrected for that.", "ωB97M-V": 3.16, "PBE0-D3(BJ)": 3.33, "r²SCAN-D4": 3.2, "B2GP-PLYP-D3(BJ)": 3.42}, {"member": "e⁻ + TaCl4(NEtMe) → TaCl4 + NEtMe⁻", "ωB97M-V": 2.6, "PBE0-D3(BJ)": 2.69, "r²SCAN-D4": 2.65, "B2GP-PLYP-D3(BJ)": 2.93}], "agreement": {"margin": 0.05, "all methods": {"on_each_member's_sign": {"agree": 3, "disagree": 0}, "on_each_pair's_order": {"agree": 2, "disagree": 0, "too_close_to_tell": 1}}, "PBE0-D3(BJ) against ωB97M-V": {"on_each_member's_sign": {"agree": 3, "disagree": 0}, "on_each_pair's_order": {"agree": 3, "disagree": 0}, "mean_difference": 0.167, "mean_absolute_difference_as_percent_of_the_mean_size": 5.8, "mean_absolute_difference_in_changes_between_members_as_percent_of_their_mean_size": 26.8}, "r²SCAN-D4 against ωB97M-V": {"on_each_member's_sign": {"agree": 3, "disagree": 0}, "on_each_pair's_order": {"agree": 2, "disagree": 0, "too_close_to_tell": 1}, "mean_difference": 0.15, "mean_absolute_difference_as_percent_of_the_mean_size": 5.3, "mean_absolute_difference_in_changes_between_members_as_percent_of_their_mean_size": 57.1}, "B2GP-PLYP-D3(BJ) against ωB97M-V": {"on_each_member's_sign": {"agree": 3, "disagree": 0}, "on_each_pair's_order": {"agree": 3, "disagree": 0}, "mean_difference": 0.267, "mean_absolute_difference_as_percent_of_the_mean_size": 9.3, "mean_absolute_difference_in_changes_between_members_as_percent_of_their_mean_size": 21.4}}}, {"quantity": "the threshold at 0 K of dissociative ionisation, in eV", "methods_and_checks": ["A threshold is the least energy that an electron has to bring for the parts at rest, with no barrier or resonance calculated, and a negative one means that the step gives out energy. Single points in PySCF, in a triple-zeta basis with diffuse functions (quadruple zeta for CCSD(T)), on ωB97X-D3(BJ) structures, with a shared spin–orbit shift and, unless the value is vertical, zero-point energy. A member may never have been made. Each ion has the lowest form that any start reached. Other isomers weren't searched for, and may lie lower. The check that follows covers only the members that are marked as within it. On 16 measured thresholds of dissociative ionisation (of halomethanes, three hydrides and three carbonyls), ωB97M-V is off by a mean of 0.25 eV (2.1%), which passes the limit of 3% that was set beforehand, as do its trends."], "members": [{"member": "e⁻ + Ta(NEtMe) → Ta⁺ + NEtMe + 2 e⁻", "note": "In the reference determinant of B2GP-PLYP-D3(BJ), Ta(NEtMe) is a mixture of spins (⟨S²⟩ is 2.19, against 2.00 for a pure triplet), which makes B2GP-PLYP-D3(BJ) less sure. One determinant may give only part of the spin–orbit lowering of the free Ta⁺, so thresholds that produce it may be too high.", "ωB97M-V": 11.08, "PBE0-D3(BJ)": 10.93, "r²SCAN-D4": 10.92, "B2GP-PLYP-D3(BJ)": 11.2, "CCSD(T)": 11.17}, {"member": "e⁻ + TaCl3(NEtMe) → TaCl3⁺ + NEtMe + 2 e⁻", "ωB97M-V": 11.42, "PBE0-D3(BJ)": 11.34, "r²SCAN-D4": 11.19, "B2GP-PLYP-D3(BJ)": 11.5}, {"member": "e⁻ + TaCl4(NEtMe) → TaCl4⁺ + NEtMe + 2 e⁻", "ωB97M-V": 10.42, "PBE0-D3(BJ)": 10.31, "r²SCAN-D4": 10.17, "B2GP-PLYP-D3(BJ)": 10.52}], "agreement": {"margin": 0.05, "all methods": {"on_each_member's_sign": {"agree": 3, "disagree": 0}, "on_each_pair's_order": {"agree": 3, "disagree": 0}}, "PBE0-D3(BJ) against ωB97M-V": {"on_each_member's_sign": {"agree": 3, "disagree": 0}, "on_each_pair's_order": {"agree": 3, "disagree": 0}, "mean_difference": -0.113, "mean_absolute_difference_as_percent_of_the_mean_size": 1.0, "mean_absolute_difference_in_changes_between_members_as_percent_of_their_mean_size": 7.0}, "r²SCAN-D4 against ωB97M-V": {"on_each_member's_sign": {"agree": 3, "disagree": 0}, "on_each_pair's_order": {"agree": 3, "disagree": 0}, "mean_difference": -0.213, "mean_absolute_difference_as_percent_of_the_mean_size": 1.9, "mean_absolute_difference_in_changes_between_members_as_percent_of_their_mean_size": 9.0}, "B2GP-PLYP-D3(BJ) against ωB97M-V": {"on_each_member's_sign": {"agree": 3, "disagree": 0}, "on_each_pair's_order": {"agree": 3, "disagree": 0}, "mean_difference": 0.1, "mean_absolute_difference_as_percent_of_the_mean_size": 0.9, "mean_absolute_difference_in_changes_between_members_as_percent_of_their_mean_size": 4.0}}}, {"quantity": "the threshold at 0 K of dissociative attachment, with the electron on what remains, in eV", "methods_and_checks": ["A threshold is the least energy that an electron has to bring for the parts at rest, with no barrier or resonance calculated, and a negative one means that the step gives out energy. Single points in PySCF, in a triple-zeta basis with diffuse functions (quadruple zeta for CCSD(T)), on ωB97X-D3(BJ) structures, with a shared spin–orbit shift and, unless the value is vertical, zero-point energy. A member may never have been made. Each ion has the lowest form that any start reached. Other isomers weren't searched for, and may lie lower. Thresholds of attachment aren't checked against measurements."], "members": [{"member": "e⁻ + Ta(NEtMe) → Ta⁻ + NEtMe", "note": "In the reference determinant of B2GP-PLYP-D3(BJ), Ta(NEtMe) is a mixture of spins (⟨S²⟩ is 2.19, against 2.00 for a pure triplet), which makes B2GP-PLYP-D3(BJ) less sure. One determinant may give only part of the spin–orbit lowering of the free Ta⁻, so thresholds that produce it may be too high.", "ωB97M-V": 3.59, "PBE0-D3(BJ)": 3.39, "r²SCAN-D4": 3.44, "B2GP-PLYP-D3(BJ)": 3.79, "CCSD(T)": 3.56}, {"member": "e⁻ + TaCl3(NEtMe) → TaCl3⁻ + NEtMe", "note": "The doublet of TaCl3⁻ lies too close to its quartet to be sure of its spin.", "ωB97M-V": 2.46, "PBE0-D3(BJ)": 2.41, "r²SCAN-D4": 2.42, "B2GP-PLYP-D3(BJ)": 2.75}, {"member": "e⁻ + TaCl4(NEtMe) → TaCl4⁻ + NEtMe", "note": "The singlet of TaCl4⁻ lies too close to its triplet to be sure of its spin.", "ωB97M-V": 1.24, "PBE0-D3(BJ)": 1.39, "r²SCAN-D4": 1.45, "B2GP-PLYP-D3(BJ)": 1.76}], "agreement": {"margin": 0.05, "all methods": {"on_each_member's_sign": {"agree": 3, "disagree": 0}, "on_each_pair's_order": {"agree": 3, "disagree": 0}}, "PBE0-D3(BJ) against ωB97M-V": {"on_each_member's_sign": {"agree": 3, "disagree": 0}, "on_each_pair's_order": {"agree": 3, "disagree": 0}, "mean_difference": -0.0333, "mean_absolute_difference_as_percent_of_the_mean_size": 5.5, "mean_absolute_difference_in_changes_between_members_as_percent_of_their_mean_size": 14.9}, "r²SCAN-D4 against ωB97M-V": {"on_each_member's_sign": {"agree": 3, "disagree": 0}, "on_each_pair's_order": {"agree": 3, "disagree": 0}, "mean_difference": 0.00667, "mean_absolute_difference_as_percent_of_the_mean_size": 5.5, "mean_absolute_difference_in_changes_between_members_as_percent_of_their_mean_size": 15.3}, "B2GP-PLYP-D3(BJ) against ωB97M-V": {"on_each_member's_sign": {"agree": 3, "disagree": 0}, "on_each_pair's_order": {"agree": 3, "disagree": 0}, "mean_difference": 0.337, "mean_absolute_difference_as_percent_of_the_mean_size": 13.9, "mean_absolute_difference_in_changes_between_members_as_percent_of_their_mean_size": 13.6}}}]}